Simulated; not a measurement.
{"material": "amorphous Hf₀.₆Si₀.₄O₁.₇₁N₀.₁₉ on 4H-SiC", "family": "amorphous insulators on GaN and silicon carbide", "design": {"channel": "4H-SiC", "host": "Hf", "guest": "Si", "share": 0.4, "nitrogen": 0.1}, "what": "one periodic stack of amorphous Hf₀.₆Si₀.₄O₁.₇₁N₀.₁₉ and 4H-SiC(0001), with two interfaces", "formula": "Hf21C120H24N8O70Si134", "method": "Quenched from the melt with the learned potential PET-MAD, and partly relaxed in r²SCAN with the channel's inner planes held. The barriers use this stack's line-up, HSE06 edges for the channel, and dielectric-dependent PBE0 edges for the vibrating glass. The channel is two mirrored halves, whose backs are capped with hydrogen and face each other across a gap.", "check_against_measurements": {"summary": "Barriers for holes were compared with 18 photoemission values from three groups, mostly of simple oxides on GaN. A change of insulator within one group's values was 0.63 eV off, against 1.03 eV for predicting no change, but among the metal oxides alone it was hardly better than predicting no change. Barriers for electrons failed the same check (1.6 eV off, no better than no change), and oxynitrides, the interface's own dipole and the other properties are unchecked.", "properties": {"barrier for holes": {"bar": "missed, with an error in a change of 0.63 eV, where 0.5 was allowed and predicting no change gives 1.03", "least_change_taken_as_resolved": "0.65 eV"}}, "failed": {"barrier for electrons": "an error in a change of 1.63 eV, against a bar of 0.50 and 1.60 for predicting no change"}}, "known_limit": "Against 12 measured cases on GaN and SiC, ten of this method's conduction edges were within about 0.8 eV, as often high as low. MgO's was about 3 eV too low, and that of an oxide of Al and Ti 1.5 eV too high. So a change in the barrier for electrons between insulators was no better than predicting none.", "caveats": ["By our own rule, a cell is partly crystallised if its cations' strongest Bragg peak is over half a perfect crystal's. Glassy ones have 0.15 to 0.4 of it, and some lie between.", "The hybrid's gaps of these glasses can miss those of real films by about 2 eV either way. Silica's is 9.9 eV against a measured 8.9 (Afanas'ev and Stesmans, 2000), and MgO's barriers on GaN are 2.3 eV for holes and 0.1 for electrons, against a measured 1.2 and 2.8 (Supardan and colleagues, 2019)."], "against_photoemission": "This very pair wasn't compared. In the check's HfO₂ on 4H-SiC, the insulator's conduction edge over the channel's valence edge is 0.23 eV above one group's measured value, and the barrier for holes is 0.57 eV above one group's measured value. Nitrogen moves the valence edge, and this design may miss by another amount.", "quench_ps": 13.8, "partly_crystallised": false, "strongest_bragg_peak_of_the_cations": 0.26, "barriers_ev": {"electrons": 1.84, "holes": 1.371}, "r2scan_gap_at_one_k_point_ev": 2.658, "largest_force_left_ev_angstrom": 0.093, "structure_from_learned_potential": {"lattice_angstrom": [[9.228, 5.328, 0.0], [-9.228, 5.328, 0.0], [0.0, 0.0, 44.966]], "sites_fractional": [["Si", 0.9924, 0.4996, 0.6104], ["Si", 0.1685, 0.8353, 0.6097], ["Si", 0.9927, 0.9935, 0.6095], ["Si", 0.1665, 0.3373, 0.6094], ["Si", 0.3311, 0.6665, 0.6073], ["Si", 0.3326, 0.1689, 0.6105], ["Si", 0.4955, 0.5009, 0.6085], ["Si", 0.6645, 0.8313, 0.6094], ["Si", 0.4967, 0.0061, 0.613], ["Si", 0.6615, 0.3339, 0.6072], ["Si", 0.829, 0.6625, 0.61], ["Si", 0.8352, 0.1679, 0.6095], ["C", 0.1619, 0.6651, 0.596], ["C", 0.3316, 0.002, 0.5955], ["C", 0.161, 0.1649, 0.5975], ["C", 0.331, 0.4996, 0.5936], ["C", 0.4994, 0.8372, 0.597], ["C", 0.4963, 0.3348, 0.5947], ["C", 0.665, 0.6654, 0.5955], ["C", 0.8304, 0.9985, 0.5952], ["C", 0.6657, 0.1671, 0.5967], ["C", 0.8298, 0.5, 0.5949], ["C", 0.9974, 0.8299, 0.5965], ["C", 0.9997, 0.3369, 0.596], ["Si", 0.1654, 0.6661, 0.5536], ["Si", 0.3333, 0.0004, 0.5539], ["Si", 0.1654, 0.166, 0.5541], ["Si", 0.3329, 0.4996, 0.5526], ["Si", 0.5003, 0.8349, 0.5541], ["Si", 0.4992, 0.3335, 0.5531], ["Si", 0.6665, 0.6663, 0.5534], ["Si", 0.8328, 0.9997, 0.5534], ["Si", 0.6659, 0.1659, 0.554], ["Si", 0.833, 0.5005, 0.5531], ["Si", 0.9996, 0.8327, 0.5537], ["Si", 0.0003, 0.3345, 0.5537], ["C", 0.1667, 0.5, 0.5396], ["C", 0.3333, 0.8333, 0.5396], ["C", 0.1667, 1.0, 0.5396], ["C", 0.3333, 0.3333, 0.5396], ["C", 0.5, 0.6667, 0.5396], ["C", 0.5, 0.1667, 0.5396], ["C", 0.6667, 0.5, 0.5396], ["C", 0.8333, 0.8333, 0.5396], ["C", 0.6667, 1.0, 0.5396], ["C", 0.8333, 0.3333, 0.5396], ["C", 0.0, 0.6667, 0.5396], ["C", 0.0, 0.1667, 0.5396], ["Si", 0.1667, 0.5, 0.4975], ["Si", 0.3333, 0.8333, 0.4975], ["Si", 0.1667, 1.0, 0.4975], ["Si", 0.3333, 0.3333, 0.4975], ["Si", 0.5, 0.6667, 0.4975], ["Si", 0.5, 0.1667, 0.4975], ["Si", 0.6667, 0.5, 0.4975], ["Si", 0.8333, 0.8333, 0.4975], ["Si", 0.6667, 1.0, 0.4975], ["Si", 0.8333, 0.3333, 0.4975], ["Si", 0.0, 0.6667, 0.4975], ["Si", 0.0, 0.1667, 0.4975], ["C", 0.1667, 0.6667, 0.4834], ["C", 0.3333, 0.0, 0.4834], ["C", 0.1667, 0.1667, 0.4834], ["C", 0.3333, 0.5, 0.4834], ["C", 0.5, 0.8333, 0.4834], ["C", 0.5, 0.3333, 0.4834], ["C", 0.6667, 0.6667, 0.4834], ["C", 0.8333, 0.0, 0.4834], ["C", 0.6667, 0.1667, 0.4834], ["C", 0.8333, 0.5, 0.4834], ["C", 0.0, 0.8333, 0.4834], ["C", 0.0, 0.3333, 0.4834], ["Si", 0.1667, 0.6667, 0.4414], ["Si", 0.3333, 0.0, 0.4414], ["Si", 0.1667, 0.1667, 0.4414], ["Si", 0.3333, 0.5, 0.4414], ["Si", 0.5, 0.8333, 0.4414], ["Si", 0.5, 0.3333, 0.4414], ["Si", 0.6667, 0.6667, 0.4414], ["Si", 0.8333, 0.0, 0.4414], ["Si", 0.6667, 0.1667, 0.4414], ["Si", 0.8333, 0.5, 0.4414], ["Si", 0.0, 0.8333, 0.4414], ["Si", 0.0, 0.3333, 0.4414], ["C", 1.0, 0.5, 0.4276], ["C", 0.1667, 0.8333, 0.4276], ["C", 0.0, 0.0, 0.4276], ["C", 0.1667, 0.3333, 0.4276], ["C", 0.3333, 0.6667, 0.4276], ["C", 0.3333, 0.1667, 0.4276], ["C", 0.5, 0.5, 0.4276], ["C", 0.6667, 0.8333, 0.4276], ["C", 0.5, 1.0, 0.4276], ["C", 0.6667, 0.3333, 0.4276], ["C", 0.8333, 0.6667, 0.4276], ["C", 0.8333, 0.1667, 0.4276], ["Si", 1.0, 0.5, 0.3855], ["Si", 0.1667, 0.8333, 0.3855], ["Si", 0.0, 0.0, 0.3855], ["Si", 0.1667, 0.3333, 0.3855], ["Si", 0.3333, 0.6667, 0.3855], ["Si", 0.3333, 0.1667, 0.3855], ["Si", 0.5, 0.5, 0.3855], ["Si", 0.6667, 0.8333, 0.3855], ["Si", 0.5, 1.0, 0.3855], ["Si", 0.6667, 0.3333, 0.3855], ["Si", 0.8333, 0.6667, 0.3855], ["Si", 0.8333, 0.1667, 0.3855], ["C", 0.1667, 0.6667, 0.3714], ["C", 0.3333, 0.0, 0.3714], ["C", 0.1667, 0.1667, 0.3714], ["C", 0.3333, 0.5, 0.3714], ["C", 0.5, 0.8333, 0.3714], ["C", 0.5, 0.3333, 0.3714], ["C", 0.6667, 0.6667, 0.3714], ["C", 0.8333, 0.0, 0.3714], ["C", 0.6667, 0.1667, 0.3714], ["C", 0.8333, 0.5, 0.3714], ["C", 0.0, 0.8333, 0.3714], ["C", 0.0, 0.3333, 0.3714], ["H", 0.1667, 0.6667, 0.3476], ["H", 0.3333, 0.0, 0.3476], ["H", 0.1667, 0.1667, 0.3476], ["H", 0.3333, 0.5, 0.3476], ["H", 0.5, 0.8333, 0.3476], ["H", 0.5, 0.3333, 0.3476], ["H", 0.6667, 0.6667, 0.3476], ["H", 0.8333, 0.0, 0.3476], ["H", 0.6667, 0.1667, 0.3476], ["H", 0.8333, 0.5, 0.3476], ["H", 0.0, 0.8333, 0.3476], ["H", 0.0, 0.3333, 0.3476], ["Si", 0.9907, 0.4905, 0.9976], ["Si", 0.162, 0.8345, 0.9999], ["Si", 0.0028, 0.0052, 0.9997], ["Si", 0.1705, 0.338, 0.0003], ["Si", 0.3364, 0.6674, 0.0008], ["Si", 0.3341, 0.1699, 0.0012], ["Si", 0.5014, 0.4996, 0.0014], ["Si", 0.6647, 0.8341, 0.0003], ["Si", 0.4913, 0.9954, 0.9995], ["Si", 0.6623, 0.3324, 0.0013], ["Si", 0.8353, 0.6711, 0.0018], ["Si", 0.8279, 0.1651, 0.9994], ["C", 0.1627, 0.6628, 0.0115], ["C", 0.3292, 1.0, 0.0139], ["C", 0.1683, 0.1707, 0.0141], ["C", 0.3357, 0.5028, 0.0147], ["C", 0.4988, 0.8338, 0.0148], ["C", 0.4991, 0.3337, 0.0159], ["C", 0.6662, 0.6686, 0.014], ["C", 0.8321, 0.0007, 0.013], ["C", 0.6616, 0.1639, 0.0134], ["C", 0.8321, 0.4989, 0.0138], ["C", 0.0008, 0.8381, 0.015], ["C", 0.9975, 0.3311, 0.0131], ["Si", 0.1654, 0.6654, 0.0553], ["Si", 0.3326, 0.0, 0.056], ["Si", 0.167, 0.1674, 0.0561], ["Si", 0.3339, 0.5006, 0.0564], ["Si", 0.4998, 0.8334, 0.0564], ["Si", 0.4998, 0.3333, 0.0569], ["Si", 0.6664, 0.6671, 0.0562], ["Si", 0.8331, 0.0002, 0.0557], ["Si", 0.6656, 0.1659, 0.0558], ["Si", 0.8336, 0.4996, 0.056], ["Si", 0.0006, 0.8348, 0.0564], ["Si", 0.9993, 0.3331, 0.0556], ["C", 0.1667, 0.5, 0.0699], ["C", 0.3333, 0.8333, 0.0699], ["C", 0.1667, 1.0, 0.0699], ["C", 0.3333, 0.3333, 0.0699], ["C", 0.5, 0.6667, 0.0699], ["C", 0.5, 0.1667, 0.0699], ["C", 0.6667, 0.5, 0.0699], ["C", 0.8333, 0.8333, 0.0699], ["C", 0.6667, 1.0, 0.0699], ["C", 0.8333, 0.3333, 0.0699], ["C", 0.0, 0.6667, 0.0699], ["C", 0.0, 0.1667, 0.0699], ["Si", 0.1667, 0.5, 0.112], ["Si", 0.3333, 0.8333, 0.112], ["Si", 0.1667, 1.0, 0.112], ["Si", 0.3333, 0.3333, 0.112], ["Si", 0.5, 0.6667, 0.112], ["Si", 0.5, 0.1667, 0.112], ["Si", 0.6667, 0.5, 0.112], ["Si", 0.8333, 0.8333, 0.112], ["Si", 0.6667, 1.0, 0.112], ["Si", 0.8333, 0.3333, 0.112], ["Si", 0.0, 0.6667, 0.112], ["Si", 0.0, 0.1667, 0.112], ["C", 0.1667, 0.6667, 0.126], ["C", 0.3333, 0.0, 0.126], ["C", 0.1667, 0.1667, 0.126], ["C", 0.3333, 0.5, 0.126], ["C", 0.5, 0.8333, 0.126], ["C", 0.5, 0.3333, 0.126], ["C", 0.6667, 0.6667, 0.126], ["C", 0.8333, 0.0, 0.126], ["C", 0.6667, 0.1667, 0.126], ["C", 0.8333, 0.5, 0.126], ["C", 0.0, 0.8333, 0.126], ["C", 0.0, 0.3333, 0.126], ["Si", 0.1667, 0.6667, 0.168], ["Si", 0.3333, 0.0, 0.168], ["Si", 0.1667, 0.1667, 0.168], ["Si", 0.3333, 0.5, 0.168], ["Si", 0.5, 0.8333, 0.168], ["Si", 0.5, 0.3333, 0.168], ["Si", 0.6667, 0.6667, 0.168], ["Si", 0.8333, 0.0, 0.168], ["Si", 0.6667, 0.1667, 0.168], ["Si", 0.8333, 0.5, 0.168], ["Si", 0.0, 0.8333, 0.168], ["Si", 0.0, 0.3333, 0.168], ["C", 1.0, 0.5, 0.1819], ["C", 0.1667, 0.8333, 0.1819], ["C", 0.0, 0.0, 0.1819], ["C", 0.1667, 0.3333, 0.1819], ["C", 0.3333, 0.6667, 0.1819], ["C", 0.3333, 0.1667, 0.1819], ["C", 0.5, 0.5, 0.1819], ["C", 0.6667, 0.8333, 0.1819], ["C", 0.5, 1.0, 0.1819], ["C", 0.6667, 0.3333, 0.1819], ["C", 0.8333, 0.6667, 0.1819], ["C", 0.8333, 0.1667, 0.1819], ["Si", 1.0, 0.5, 0.224], ["Si", 0.1667, 0.8333, 0.224], ["Si", 0.0, 0.0, 0.224], ["Si", 0.1667, 0.3333, 0.224], ["Si", 0.3333, 0.6667, 0.224], ["Si", 0.3333, 0.1667, 0.224], ["Si", 0.5, 0.5, 0.224], ["Si", 0.6667, 0.8333, 0.224], ["Si", 0.5, 1.0, 0.224], ["Si", 0.6667, 0.3333, 0.224], ["Si", 0.8333, 0.6667, 0.224], ["Si", 0.8333, 0.1667, 0.224], ["C", 0.1667, 0.6667, 0.238], ["C", 0.3333, 0.0, 0.238], ["C", 0.1667, 0.1667, 0.238], ["C", 0.3333, 0.5, 0.238], ["C", 0.5, 0.8333, 0.238], ["C", 0.5, 0.3333, 0.238], ["C", 0.6667, 0.6667, 0.238], ["C", 0.8333, 0.0, 0.238], ["C", 0.6667, 0.1667, 0.238], ["C", 0.8333, 0.5, 0.238], ["C", 0.0, 0.8333, 0.238], ["C", 0.0, 0.3333, 0.238], ["H", 0.1667, 0.6667, 0.2618], ["H", 0.3333, 0.0, 0.2618], ["H", 0.1667, 0.1667, 0.2618], ["H", 0.3333, 0.5, 0.2618], ["H", 0.5, 0.8333, 0.2618], ["H", 0.5, 0.3333, 0.2618], ["H", 0.6667, 0.6667, 0.2618], ["H", 0.8333, 0.0, 0.2618], ["H", 0.6667, 0.1667, 0.2618], ["H", 0.8333, 0.5, 0.2618], ["H", 0.0, 0.8333, 0.2618], ["H", 0.0, 0.3333, 0.2618], ["Hf", 0.2499, 0.8595, 0.8145], ["O", 0.9609, 0.959, 0.6467], ["O", 0.3056, 0.1995, 0.7498], ["O", 0.1809, 0.8357, 0.646], ["O", 0.4853, 0.8453, 0.9135], ["Hf", 0.2811, 0.3316, 0.7197], ["Hf", 0.6289, 0.5021, 0.887], ["O", 0.0184, 0.2935, 0.922], ["O", 0.7258, 0.097, 0.7633], ["O", 0.9807, 0.0107, 0.8517], ["O", 0.8516, 0.6838, 0.9666], ["O", 0.4427, 0.0514, 0.8959], ["Si", 0.7945, 0.3231, 0.8733], ["O", 0.6846, 0.8917, 0.8636], ["O", 0.7596, 0.4066, 0.694], ["O", 0.8817, 0.0803, 0.809], ["Si", 0.3613, 0.6993, 0.7115], ["O", 0.3483, 0.9695, 0.7788], ["O", 0.0783, 0.7005, 0.8447], ["O", 0.9609, 0.3987, 0.7382], ["O", 0.0272, 0.8208, 0.7979], ["O", 0.827, 0.876, 0.6947], ["O", 0.6649, 0.354, 0.6441], ["O", 0.36, 0.6733, 0.9628], ["O", 0.4959, 0.337, 0.9158], ["Hf", 0.7192, 0.9367, 0.7341], ["O", 0.8431, 0.629, 0.7586], ["O", 0.8835, 0.9793, 0.9054], ["O", 0.1901, 0.3632, 0.9647], ["N", 0.2549, 0.4187, 0.7589], ["O", 0.3295, 0.539, 0.6943], ["Hf", 0.1942, 0.507, 0.9336], ["Si", 0.9538, 0.8075, 0.7634], ["Hf", 0.4959, 0.2163, 0.6784], ["O", 0.7623, 0.7787, 0.82], ["Hf", 0.3478, 0.3479, 0.7874], ["O", 0.2477, 0.6688, 0.7373], ["Si", 0.5024, 0.3361, 0.9511], ["O", 0.1979, 0.2213, 0.8889], ["N", 0.8198, 0.6525, 0.6509], ["Hf", 0.0968, 0.5187, 0.8372], ["N", 0.4832, 0.0217, 0.6503], ["Hf", 0.9229, 0.101, 0.6791], ["O", 0.3018, 0.016, 0.692], ["O", 0.3568, 0.1902, 0.9644], ["Hf", 0.0667, 0.1131, 0.9237], ["O", 0.6456, 0.8346, 0.9635], ["O", 0.1721, 0.6925, 0.9195], ["Hf", 0.3103, 0.0238, 0.7392], ["Hf", 0.8985, 0.7029, 0.8334], ["Hf", 0.3047, 0.9084, 0.9285], ["N", 0.4659, 0.9611, 0.9621], ["Hf", 0.31, 0.4196, 0.865], ["O", 0.7666, 0.2657, 0.9094], ["Si", 0.0412, 0.1483, 0.8283], ["O", 0.102, 0.2041, 0.7007], ["O", 0.3299, 0.7921, 0.6882], ["N", 0.7848, 0.1078, 0.707], ["O", 0.7269, 0.4248, 0.8645], ["O", 0.1892, 0.3647, 0.6462], ["Hf", 0.7769, 0.2136, 0.8015], ["O", 0.7943, 0.5622, 0.915], ["Hf", 0.7564, 0.2607, 0.7284], ["O", 0.7203, 0.3327, 0.7722], ["Si", 0.879, 0.2956, 0.9372], ["O", 0.9563, 0.4952, 0.6469], ["Si", 0.3238, 0.9121, 0.6677], ["O", 0.3177, 0.4925, 0.9063], ["O", 0.4353, 0.8703, 0.8401], ["O", 0.5306, 0.1568, 0.7213], ["O", 0.1984, 0.6511, 0.7997], ["O", 0.9721, 0.3823, 0.8019], ["Si", 0.8113, 0.487, 0.6622], ["O", 0.7854, 0.5244, 0.812], ["N", 0.9685, 0.4672, 0.9572], ["O", 0.1502, 0.8324, 0.9635], ["O", 0.0172, 0.0273, 0.9641], ["O", 0.0991, 0.3084, 0.8436], ["N", 0.7121, 0.1788, 0.8489], ["O", 0.476, 0.5096, 0.6451], ["O", 0.5355, 0.6051, 0.8673], ["Si", 0.8393, 0.9038, 0.8729], ["O", 0.8609, 0.1723, 0.6448], ["Si", 0.508, 0.8367, 0.9486], ["O", 0.3955, 0.5035, 0.8178], ["Hf", 0.5666, 0.9917, 0.8714], ["O", 0.5045, 0.4797, 0.9651], ["O", 0.8158, 0.1706, 0.9628], ["Si", 0.3341, 0.5128, 0.6579], ["O", 0.3491, 0.1898, 0.6456], ["O", 0.8303, 0.746, 0.8733], ["O", 0.6825, 0.8182, 0.6457], ["O", 0.1781, 0.1751, 0.8089], ["O", 0.6074, 0.858, 0.7973], ["Hf", 0.1273, 0.5057, 0.7639], ["Hf", 0.5057, 0.7116, 0.8329], ["O", 0.5589, 0.4507, 0.7754], ["Si", 0.7762, 0.9006, 0.7965], ["O", 0.4416, 0.3321, 0.8602], ["Hf", 0.9661, 0.647, 0.9374], ["O", 0.6429, 0.3311, 0.9648], ["O", 0.1867, 0.0021, 0.9143], ["O", 0.9662, 0.4317, 0.8721], ["O", 0.0918, 0.8816, 0.7417], ["N", 0.8465, 0.8887, 0.7635], ["O", 0.3296, 0.6492, 0.6434], ["Hf", 0.3241, 0.1337, 0.8778], ["O", 0.4447, 0.3499, 0.697], ["Si", 0.7236, 0.4883, 0.7782], ["Si", 0.815, 0.8059, 0.6619], ["O", 0.5256, 0.7795, 0.7232], ["O", 0.267, 0.0067, 0.844], ["O", 0.2914, 0.6003, 0.8543]]}, "structure_after_r2scan": {"lattice_angstrom": [[9.228, 5.328, 0.0], [-9.228, 5.328, 0.0], [0.0, 0.0, 44.966]], "sites_fractional": [["Si", 0.9944, 0.4992, 0.6099], ["Si", 0.1709, 0.8347, 0.6097], ["Si", 0.9945, 0.9933, 0.6092], ["Si", 0.1674, 0.3366, 0.6091], ["Si", 0.3322, 0.6655, 0.6072], ["Si", 0.3343, 0.1682, 0.6105], ["Si", 0.4967, 0.5001, 0.6082], ["Si", 0.6663, 0.8306, 0.6093], ["Si", 0.4986, 0.005, 0.6125], ["Si", 0.6637, 0.3336, 0.6072], ["Si", 0.8305, 0.6621, 0.6098], ["Si", 0.837, 0.1673, 0.6096], ["C", 0.1636, 0.6649, 0.5958], ["C", 0.333, 0.0016, 0.5953], ["C", 0.1627, 0.1646, 0.5974], ["C", 0.332, 0.4991, 0.5934], ["C", 0.5008, 0.836, 0.5969], ["C", 0.4982, 0.3343, 0.5948], ["C", 0.6661, 0.6648, 0.5953], ["C", 0.8316, 0.998, 0.5951], ["C", 0.6678, 0.1671, 0.5966], ["C", 0.8311, 0.4996, 0.5946], ["C", 0.9996, 0.8298, 0.5964], ["C", 0.0008, 0.3362, 0.5958], ["Si", 0.1657, 0.666, 0.5536], ["Si", 0.3335, 0.0004, 0.5539], ["Si", 0.1657, 0.1659, 0.5542], ["Si", 0.3329, 0.4995, 0.5526], ["Si", 0.5006, 0.8346, 0.5541], ["Si", 0.4994, 0.3334, 0.5532], ["Si", 0.6666, 0.666, 0.5534], ["Si", 0.8328, 0.9996, 0.5534], ["Si", 0.6664, 0.166, 0.554], ["Si", 0.8331, 0.5004, 0.553], ["Si", 0.0, 0.8326, 0.5538], ["Si", 0.0004, 0.3343, 0.5537], ["C", 0.1667, 0.5, 0.5396], ["C", 0.3333, 0.8333, 0.5396], ["C", 0.1667, 1.0, 0.5396], ["C", 0.3333, 0.3333, 0.5396], ["C", 0.5, 0.6667, 0.5396], ["C", 0.5, 0.1667, 0.5396], ["C", 0.6667, 0.5, 0.5396], ["C", 0.8333, 0.8333, 0.5396], ["C", 0.6667, 1.0, 0.5396], ["C", 0.8333, 0.3333, 0.5396], ["C", 0.0, 0.6667, 0.5396], ["C", 0.0, 0.1667, 0.5396], ["Si", 0.1667, 0.5, 0.4975], ["Si", 0.3333, 0.8333, 0.4975], ["Si", 0.1667, 1.0, 0.4975], ["Si", 0.3333, 0.3333, 0.4975], ["Si", 0.5, 0.6667, 0.4975], ["Si", 0.5, 0.1667, 0.4975], ["Si", 0.6667, 0.5, 0.4975], ["Si", 0.8333, 0.8333, 0.4975], ["Si", 0.6667, 1.0, 0.4975], ["Si", 0.8333, 0.3333, 0.4975], ["Si", 0.0, 0.6667, 0.4975], ["Si", 0.0, 0.1667, 0.4975], ["C", 0.1667, 0.6667, 0.4834], ["C", 0.3333, 0.0, 0.4834], ["C", 0.1667, 0.1667, 0.4834], ["C", 0.3333, 0.5, 0.4834], ["C", 0.5, 0.8333, 0.4834], ["C", 0.5, 0.3333, 0.4834], ["C", 0.6667, 0.6667, 0.4834], ["C", 0.8333, 0.0, 0.4834], ["C", 0.6667, 0.1667, 0.4834], ["C", 0.8333, 0.5, 0.4834], ["C", 0.0, 0.8333, 0.4834], ["C", 0.0, 0.3333, 0.4834], ["Si", 0.1667, 0.6667, 0.4414], ["Si", 0.3333, 0.0, 0.4414], ["Si", 0.1667, 0.1667, 0.4414], ["Si", 0.3333, 0.5, 0.4414], ["Si", 0.5, 0.8333, 0.4414], ["Si", 0.5, 0.3333, 0.4414], ["Si", 0.6667, 0.6667, 0.4414], ["Si", 0.8333, 0.0, 0.4414], ["Si", 0.6667, 0.1667, 0.4414], ["Si", 0.8333, 0.5, 0.4414], ["Si", 0.0, 0.8333, 0.4414], ["Si", 0.0, 0.3333, 0.4414], ["C", 1.0, 0.5, 0.4276], ["C", 0.1667, 0.8333, 0.4276], ["C", 0.0, 0.0, 0.4276], ["C", 0.1667, 0.3333, 0.4276], ["C", 0.3333, 0.6667, 0.4276], ["C", 0.3333, 0.1667, 0.4276], ["C", 0.5, 0.5, 0.4276], ["C", 0.6667, 0.8333, 0.4276], ["C", 0.5, 1.0, 0.4276], ["C", 0.6667, 0.3333, 0.4276], ["C", 0.8333, 0.6667, 0.4276], ["C", 0.8333, 0.1667, 0.4276], ["Si", 1.0, 0.5, 0.3855], ["Si", 0.1667, 0.8333, 0.3855], ["Si", 0.0, 0.0, 0.3855], ["Si", 0.1667, 0.3333, 0.3855], ["Si", 0.3333, 0.6667, 0.3855], ["Si", 0.3333, 0.1667, 0.3855], ["Si", 0.5, 0.5, 0.3855], ["Si", 0.6667, 0.8333, 0.3855], ["Si", 0.5, 1.0, 0.3855], ["Si", 0.6667, 0.3333, 0.3855], ["Si", 0.8333, 0.6667, 0.3855], ["Si", 0.8333, 0.1667, 0.3855], ["C", 0.1667, 0.6667, 0.3714], ["C", 0.3333, 0.0, 0.3714], ["C", 0.1667, 0.1667, 0.3714], ["C", 0.3333, 0.5, 0.3714], ["C", 0.5, 0.8333, 0.3714], ["C", 0.5, 0.3333, 0.3714], ["C", 0.6667, 0.6667, 0.3714], ["C", 0.8333, 0.0, 0.3714], ["C", 0.6667, 0.1667, 0.3714], ["C", 0.8333, 0.5, 0.3714], ["C", 0.0, 0.8333, 0.3714], ["C", 0.0, 0.3333, 0.3714], ["H", 0.1667, 0.6667, 0.3476], ["H", 0.3333, 0.0, 0.3476], ["H", 0.1667, 0.1667, 0.3476], ["H", 0.3333, 0.5, 0.3476], ["H", 0.5, 0.8333, 0.3476], ["H", 0.5, 0.3333, 0.3476], ["H", 0.6667, 0.6667, 0.3476], ["H", 0.8333, 0.0, 0.3476], ["H", 0.6667, 0.1667, 0.3476], ["H", 0.8333, 0.5, 0.3476], ["H", 0.0, 0.8333, 0.3476], ["H", 0.0, 0.3333, 0.3476], ["Si", 0.9927, 0.4898, 0.9975], ["Si", 0.164, 0.8342, 0.9996], ["Si", 0.0036, 0.0037, 0.9996], ["Si", 0.1716, 0.3362, 0.0001], ["Si", 0.3383, 0.6669, 0.0008], ["Si", 0.3349, 0.169, 0.0009], ["Si", 0.5025, 0.4989, 0.0012], ["Si", 0.6668, 0.8332, 0.0005], ["Si", 0.4939, 0.9951, 0.9993], ["Si", 0.6636, 0.3317, 0.0012], ["Si", 0.8366, 0.6695, 0.0013], ["Si", 0.83, 0.1647, 0.9994], ["C", 0.1646, 0.6627, 0.0113], ["C", 0.3311, 0.9998, 0.0136], ["C", 0.1691, 0.1693, 0.0141], ["C", 0.3367, 0.5018, 0.0145], ["C", 0.5006, 0.8332, 0.0149], ["C", 0.4999, 0.3329, 0.0158], ["C", 0.6678, 0.6675, 0.0138], ["C", 0.8336, 0.0002, 0.013], ["C", 0.6637, 0.1638, 0.0133], ["C", 0.8331, 0.498, 0.0137], ["C", 0.0017, 0.8366, 0.0147], ["C", 0.9993, 0.3303, 0.013], ["Si", 0.1656, 0.6652, 0.0551], ["Si", 0.3328, 0.0, 0.0558], ["Si", 0.1672, 0.1671, 0.0559], ["Si", 0.3341, 0.5004, 0.0563], ["Si", 0.5001, 0.8333, 0.0563], ["Si", 0.4998, 0.3331, 0.0568], ["Si", 0.6667, 0.6669, 0.056], ["Si", 0.8333, 0.0001, 0.0556], ["Si", 0.6658, 0.1657, 0.0557], ["Si", 0.8337, 0.4993, 0.0558], ["Si", 0.0007, 0.8346, 0.0561], ["Si", 0.9996, 0.3329, 0.0555], ["C", 0.1667, 0.5, 0.0699], ["C", 0.3333, 0.8333, 0.0699], ["C", 0.1667, 1.0, 0.0699], ["C", 0.3333, 0.3333, 0.0699], ["C", 0.5, 0.6667, 0.0699], ["C", 0.5, 0.1667, 0.0699], ["C", 0.6667, 0.5, 0.0699], ["C", 0.8333, 0.8333, 0.0699], ["C", 0.6667, 1.0, 0.0699], ["C", 0.8333, 0.3333, 0.0699], ["C", 0.0, 0.6667, 0.0699], ["C", 0.0, 0.1667, 0.0699], ["Si", 0.1667, 0.5, 0.112], ["Si", 0.3333, 0.8333, 0.112], ["Si", 0.1667, 1.0, 0.112], ["Si", 0.3333, 0.3333, 0.112], ["Si", 0.5, 0.6667, 0.112], ["Si", 0.5, 0.1667, 0.112], ["Si", 0.6667, 0.5, 0.112], ["Si", 0.8333, 0.8333, 0.112], ["Si", 0.6667, 1.0, 0.112], ["Si", 0.8333, 0.3333, 0.112], ["Si", 0.0, 0.6667, 0.112], ["Si", 0.0, 0.1667, 0.112], ["C", 0.1667, 0.6667, 0.126], ["C", 0.3333, 0.0, 0.126], ["C", 0.1667, 0.1667, 0.126], ["C", 0.3333, 0.5, 0.126], ["C", 0.5, 0.8333, 0.126], ["C", 0.5, 0.3333, 0.126], ["C", 0.6667, 0.6667, 0.126], ["C", 0.8333, 0.0, 0.126], ["C", 0.6667, 0.1667, 0.126], ["C", 0.8333, 0.5, 0.126], ["C", 0.0, 0.8333, 0.126], ["C", 0.0, 0.3333, 0.126], ["Si", 0.1667, 0.6667, 0.168], ["Si", 0.3333, 0.0, 0.168], ["Si", 0.1667, 0.1667, 0.168], ["Si", 0.3333, 0.5, 0.168], ["Si", 0.5, 0.8333, 0.168], ["Si", 0.5, 0.3333, 0.168], ["Si", 0.6667, 0.6667, 0.168], ["Si", 0.8333, 0.0, 0.168], ["Si", 0.6667, 0.1667, 0.168], ["Si", 0.8333, 0.5, 0.168], ["Si", 0.0, 0.8333, 0.168], ["Si", 0.0, 0.3333, 0.168], ["C", 1.0, 0.5, 0.1819], ["C", 0.1667, 0.8333, 0.1819], ["C", 0.0, 0.0, 0.1819], ["C", 0.1667, 0.3333, 0.1819], ["C", 0.3333, 0.6667, 0.1819], ["C", 0.3333, 0.1667, 0.1819], ["C", 0.5, 0.5, 0.1819], ["C", 0.6667, 0.8333, 0.1819], ["C", 0.5, 1.0, 0.1819], ["C", 0.6667, 0.3333, 0.1819], ["C", 0.8333, 0.6667, 0.1819], ["C", 0.8333, 0.1667, 0.1819], ["Si", 1.0, 0.5, 0.224], ["Si", 0.1667, 0.8333, 0.224], ["Si", 0.0, 0.0, 0.224], ["Si", 0.1667, 0.3333, 0.224], ["Si", 0.3333, 0.6667, 0.224], ["Si", 0.3333, 0.1667, 0.224], ["Si", 0.5, 0.5, 0.224], ["Si", 0.6667, 0.8333, 0.224], ["Si", 0.5, 1.0, 0.224], ["Si", 0.6667, 0.3333, 0.224], ["Si", 0.8333, 0.6667, 0.224], ["Si", 0.8333, 0.1667, 0.224], ["C", 0.1667, 0.6667, 0.238], ["C", 0.3333, 0.0, 0.238], ["C", 0.1667, 0.1667, 0.238], ["C", 0.3333, 0.5, 0.238], ["C", 0.5, 0.8333, 0.238], ["C", 0.5, 0.3333, 0.238], ["C", 0.6667, 0.6667, 0.238], ["C", 0.8333, 0.0, 0.238], ["C", 0.6667, 0.1667, 0.238], ["C", 0.8333, 0.5, 0.238], ["C", 0.0, 0.8333, 0.238], ["C", 0.0, 0.3333, 0.238], ["H", 0.1667, 0.6667, 0.2618], ["H", 0.3333, 0.0, 0.2618], ["H", 0.1667, 0.1667, 0.2618], ["H", 0.3333, 0.5, 0.2618], ["H", 0.5, 0.8333, 0.2618], ["H", 0.5, 0.3333, 0.2618], ["H", 0.6667, 0.6667, 0.2618], ["H", 0.8333, 0.0, 0.2618], ["H", 0.6667, 0.1667, 0.2618], ["H", 0.8333, 0.5, 0.2618], ["H", 0.0, 0.8333, 0.2618], ["H", 0.0, 0.3333, 0.2618], ["Hf", 0.2646, 0.8577, 0.8141], ["O", 0.9636, 0.958, 0.6464], ["O", 0.3166, 0.1985, 0.7493], ["O", 0.1863, 0.8339, 0.646], ["O", 0.4939, 0.8425, 0.9136], ["Hf", 0.2899, 0.3292, 0.7195], ["Hf", 0.6384, 0.4973, 0.8864], ["O", 0.0248, 0.2932, 0.9218], ["O", 0.7363, 0.0948, 0.763], ["O", 0.9929, 0.007, 0.8512], ["O", 0.8538, 0.6782, 0.966], ["O", 0.4487, 0.046, 0.895], ["Si", 0.8044, 0.3187, 0.873], ["O", 0.6971, 0.8899, 0.864], ["O", 0.771, 0.4067, 0.6939], ["O", 0.8932, 0.0773, 0.8087], ["Si", 0.3689, 0.6972, 0.7113], ["O", 0.3618, 0.9674, 0.7782], ["O", 0.0934, 0.7, 0.8444], ["O", 0.9733, 0.3933, 0.7373], ["O", 0.0414, 0.8202, 0.7974], ["O", 0.8329, 0.875, 0.6947], ["O", 0.6696, 0.3548, 0.6442], ["O", 0.3647, 0.6721, 0.9628], ["O", 0.5028, 0.3377, 0.9157], ["Hf", 0.7264, 0.9329, 0.7345], ["O", 0.8571, 0.6278, 0.7584], ["O", 0.8988, 0.9814, 0.9052], ["O", 0.1926, 0.3582, 0.9644], ["N", 0.2693, 0.4194, 0.7586], ["O", 0.3347, 0.5373, 0.694], ["Hf", 0.2006, 0.5062, 0.9336], ["Si", 0.9672, 0.8067, 0.7632], ["Hf", 0.502, 0.2146, 0.6779], ["O", 0.7762, 0.7772, 0.8198], ["Hf", 0.361, 0.3464, 0.787], ["O", 0.2552, 0.6664, 0.737], ["Si", 0.5046, 0.3361, 0.951], ["O", 0.2069, 0.22, 0.8888], ["N", 0.8229, 0.6518, 0.6506], ["Hf", 0.1075, 0.517, 0.8366], ["N", 0.4868, 0.0206, 0.6498], ["Hf", 0.9301, 0.1008, 0.6788], ["O", 0.3095, 0.0142, 0.6919], ["O", 0.3572, 0.1906, 0.9639], ["Hf", 0.0791, 0.1162, 0.9242], ["O", 0.6501, 0.8332, 0.9637], ["O", 0.1783, 0.6901, 0.9192], ["Hf", 0.322, 0.023, 0.7391], ["Hf", 0.9154, 0.7056, 0.8334], ["Hf", 0.3107, 0.9063, 0.9282], ["N", 0.4699, 0.9592, 0.9619], ["Hf", 0.3198, 0.4169, 0.8649], ["O", 0.7744, 0.2618, 0.9091], ["Si", 0.0528, 0.1456, 0.828], ["O", 0.1107, 0.2061, 0.6999], ["O", 0.3393, 0.7914, 0.688], ["N", 0.7909, 0.1024, 0.707], ["O", 0.732, 0.4157, 0.864], ["O", 0.1897, 0.364, 0.6459], ["Hf", 0.7896, 0.2108, 0.8013], ["O", 0.8049, 0.5562, 0.9139], ["Hf", 0.7669, 0.2586, 0.7283], ["O", 0.7361, 0.3331, 0.7722], ["Si", 0.8857, 0.2947, 0.9373], ["O", 0.96, 0.4954, 0.6462], ["Si", 0.3298, 0.9099, 0.6676], ["O", 0.3221, 0.4913, 0.9062], ["O", 0.4495, 0.8693, 0.8395], ["O", 0.5406, 0.1561, 0.7206], ["O", 0.2094, 0.6489, 0.7991], ["O", 0.9854, 0.3782, 0.8013], ["Si", 0.8173, 0.4879, 0.6622], ["O", 0.8035, 0.5265, 0.8121], ["N", 0.9735, 0.4661, 0.957], ["O", 0.1554, 0.8329, 0.9631], ["O", 0.0184, 0.0241, 0.964], ["O", 0.1102, 0.3051, 0.8433], ["N", 0.7249, 0.1738, 0.8486], ["O", 0.4768, 0.5088, 0.6447], ["O", 0.5454, 0.6013, 0.8672], ["Si", 0.8524, 0.9028, 0.8731], ["O", 0.8643, 0.1708, 0.6449], ["Si", 0.513, 0.8351, 0.9488], ["O", 0.4092, 0.5012, 0.8174], ["Hf", 0.5776, 0.9884, 0.8714], ["O", 0.5071, 0.4797, 0.9648], ["O", 0.8203, 0.1696, 0.9627], ["Si", 0.3351, 0.511, 0.6577], ["O", 0.3517, 0.1878, 0.6457], ["O", 0.8431, 0.7449, 0.8733], ["O", 0.6868, 0.818, 0.6455], ["O", 0.1888, 0.1734, 0.8081], ["O", 0.6193, 0.852, 0.7962], ["Hf", 0.1379, 0.5022, 0.7635], ["Hf", 0.5174, 0.7077, 0.8325], ["O", 0.5734, 0.448, 0.7755], ["Si", 0.789, 0.8972, 0.7961], ["O", 0.449, 0.3268, 0.8596], ["Hf", 0.9725, 0.6471, 0.9372], ["O", 0.6433, 0.3287, 0.9648], ["O", 0.1932, 0.9995, 0.9141], ["O", 0.9755, 0.4292, 0.8714], ["O", 0.1042, 0.8798, 0.7411], ["N", 0.8599, 0.8874, 0.7631], ["O", 0.3302, 0.6469, 0.6432], ["Hf", 0.33, 0.1289, 0.8773], ["O", 0.4536, 0.3502, 0.6963], ["Si", 0.7389, 0.4882, 0.7784], ["Si", 0.8184, 0.8052, 0.6619], ["O", 0.5335, 0.7756, 0.7227], ["O", 0.2765, 0.0044, 0.8431], ["O", 0.3027, 0.5971, 0.8532]]}, "definitions": "The barrier for holes is the channel's valence edge less the insulator's, and that for electrons is the insulator's conduction edge less the channel's. By our own rule, the glass's valence edge passes over one filled level for every 20 anions, which in oxides usually puts it 0.2 to 0.7 eV under the highest, and with nitrogen can put it further. Its conduction edge passes over up to as many empty levels that are spread over fewer than ten atoms.", "run_times": ["r²SCAN and HSE06 on the channel's crystal (8 atoms): 8 s on 16 vCPUs (Intel Xeon).", "melt, quench and vibrations of the glass with PET-MAD, 6 runs (102 atoms): 2,027 to 3,447 s each on 4 vCPUs (AMD EPYC).", "r²SCAN relaxation of the glass in the DFT code, 6 runs (102 atoms): 190 to 937 s each on 16 vCPUs (AMD EPYC, Intel Xeon).", "levels of the glass in the DFT code, once with HSE06 and twice with dielectric-dependent PBE0, 6 runs (102 atoms): 334 to 642 s each on 16 vCPUs (AMD EPYC).", "melt and quench of the insulator on the channel with PET-MAD, 10 runs (281 atoms): 1,062 to 3,410 s each on 16 vCPUs (AMD EPYC, Intel Xeon).", "r²SCAN relaxation of the stack in the DFT code, 10 runs (377 atoms): 217 to 727 s each on 16 vCPUs (AMD EPYC, Intel Xeon)."]}